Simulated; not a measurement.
{"formula": "ScRhGa4", "space_group": "Cmcm", "property": "optical response and colour of a metal", "method": {"name": "r²SCAN", "program": "dft", "known_error": "In our tests on 21 metals, its reflectance near 633 nm missed the measured one by 4 percentage points in the median, but by 19 to 28 in copper, TiN and AuAl₂, and in an earlier test by 38 in VN."}, "notes": ["The spectrum is that of independent particles, without local fields or spin–orbit coupling. The free electrons' damping isn't calculated, but taken as 0.1 eV. The transitions between bands are smeared by 0.1 eV, and their lifetimes, which would smooth peaks and dips, are left out.", "A reflectance is a flat surface's at normal incidence, and the colour is that of its mirror reflection in daylight. They and ε are means over polarisations. The film is free-standing and has that mean ε, and the sunlight is AM1.5G. The sphere is far smaller than the wavelength, and a value for a range is a mean over photon energy.", "The lowest plasmon is taken as the first energy at which ε₁ rises through zero with an ε₂ under 2, or under 5 if that zero is sharp. The strongest peak of energy loss can lie far higher. Over 8 eV ε₁ often grazes zero, so the plasmon can be many eV wide, and another zero could have counted. Its energy hasn't been tested against measurement."], "structure": {"cell": {"a": 4.134, "b": 15.051, "c": 6.459}, "sites": [["Sc", "4c", 0, 0.3729, 0.25], ["Rh", "4c", 0, 0.7193, 0.25], ["Ga", "4a", 0, 0, 0], ["Ga", "4c", 0, 0.5581, 0.25], ["Ga", "8f", 0, 0.1773, 0.0453]], "relaxed_in": "r²SCAN", "starting_structure": "a guess, made by putting other elements into a known structure and scaling its cell"}, "values": {"unscreened_plasma_energy_of_free_electrons_eV": 4.66, "least_unscreened_plasma_energy_over_polarisations_eV": 3.31, "polarisation_of_plasmon_and_onset": "along a", "lowest_plasmon_eV": 14.69, "interband_onset_eV": null, "reflectance_percent": {"450 nm": 56, "550 nm": 60, "633 nm": 61, "650 nm": 61}, "permittivity_at_633_nm": {"ε1": -2.1, "ε2": 27}, "interband_ε2": {"0.5 eV": 50, "0.75 eV": 50, "1 eV": 40, "1.25 eV": 31, "1.5 eV": 31, "2 eV": 27, "3 eV": 18, "5 eV": 8.5}, "plasmonic_quality_−ε1/ε2_at_633_nm": 0.08, "colour_CIELAB": {"L*": 82, "a*": 0, "b*": 3, "C*": 3}, "sunlight_absorbed_by_an_opaque_piece_percent": 38, "daylight_through_a_10_nm_film_percent": 18, "width_of_hyperbolic_range_eV": 0.0, "absorption_of_a_small_sphere_in_water_um2_per_um3": {"400 to 700 nm": 12, "700 to 1350 nm": 4.3}, "mean_interband_ε2_from_800_to_2500_nm": 40}, "ground_state": {"method": "r²SCAN", "program": "dft", "energy_above_hull_meV_per_atom": 73, "magnetic_order": "none"}, "notes_on_the_results": {"notes": ["The free electrons' plasma energy is 4.66 eV (5.9 along a, 3.3 along b and 4.5 along c). The plasmon is given for light polarised along a, where the crystal conducts best. That polarisation's ε₁ first rises through zero at 1.24 eV, but with an ε₂ of 27 that is too damped to count as a plasmon. The lowest zero that is sharp, or has little loss, is the plasmon at 14.69 eV.", "For light polarised along a, the ε₂ of the transitions between bands is already over 1 at 0.3 eV, the lowest energy that is looked at, so no onset is given. A clear window, in which it stays under 1 just above the plasmon, is looked for only where the plasmon lies under 5 eV.", "At 633 nm, by axis, ε is −6.9 + 25i along a, 5.6 + 29i along b and −5.1 + 29i along c. Depending on the polarisation, it reflects 63% along a, 57% along b and 63% along c, a contrast of 6 points.", "The absorption of a small sphere of it in water has no strong, clear peak between 0.5 and 5 eV, but rises to 64 μm² per μm³ by 5 eV. The sphere's plasmon needs ε₁ near −3.5 and a small ε₂.", "From 0.54 eV to 2.81 eV, ε₁ is negative for one polarisation and positive for another. But to count as hyperbolic it has to be larger in size than ε₂ in both, and no such range is 0.05 eV wide. Within that stretch it comes nearest at 1.87 eV, where ε is −7.3 + 28i along a, 7.5 + 28i along b and −3.3 + 29i along c."]}, "run_times": {"this_property": ["r²SCAN single point with independent-particle optics (12 atoms, 360 k-points, 180-point k-mesh for the optics, 162 bands, k·p interpolation between the k-points): 3.2 min on 4 vCPUs (Intel Xeon)."]}}